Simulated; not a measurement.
{"formula": "Bi2S3", "space_group": "Pnma", "property": "the optical frequencies, with the atoms that move in each", "method": {"name": "lattice dynamics at Γ, starting from the crystal as relaxed in PBEsol", "program": "our DFT code", "run_in": "PBEsol", "as_run": ["Our DFT code calculated the vibrations at Γ by perturbation theory in PBEsol, for the relaxed crystal."], "in_general": "The harmonic frequencies at the zone centre of the primitive cell are calculated in the ground state's own method and magnetic order, for a metal or an insulator. They leave out the longitudinal shift, anharmonicity and the rest of the zone, so they can't show that a crystal is stable. Against 15 or more crystals' measurements, r²SCAN's and HSE06's highest frequency was typically 2 or 3% off, more if soft. Our DFT code gives the force constants, or VASP the forces on displaced atoms, from which our own scripts take them. The scripts impose the crystal's symmetry and the acoustic sum rule, and find the modes."}, "notes": ["Our DFT code calculated the vibrations at Γ by perturbation theory in PBEsol, for the relaxed crystal."], "structure": {"cell": {"a": 11.179, "b": 3.965, "c": 10.945}, "sites": [["Bi", "4c", 0.0085, 0.25, 0.1754], ["Bi", "4c", 0.3347, 0.25, 0.9695], ["S", "4c", 0.0493, 0.25, 0.6295], ["S", "4c", 0.2174, 0.25, 0.3059], ["S", "4c", 0.377, 0.25, 0.5566]], "relaxed_in": "PBEsol", "starting_structure": "a measured one from the Crystallography Open Database"}, "values": {"lowest_optical_vibration_at_Γ_in_cm⁻¹": 22, "highest_vibration_at_Γ_without_the_longitudinal_shift_in_cm⁻¹": 289}, "notes_on_the_results": {"notes": ["Optical vibrations at Γ in cm⁻¹, each with the element that has the largest share of its kinetic energy: 22 (86% Bi), 28 (91% Bi), 32 (93% Bi), 35 (97% Bi), 38 (97% Bi), 40 (96% Bi), 45 (91% Bi), 47 (95% Bi), 49 (94% Bi), 53 (95% Bi), 54 (96% Bi), 54 (94% Bi), 60 (82% Bi), 62 (88% Bi), 71 (92% Bi), 80 (86% Bi), 84 (85% Bi), 85 (88% Bi), 86 (94% Bi), 98 (92% Bi), 106 (90% Bi), 114 (81% S), 118 (78% S), 129 (86% S), 138 (90% S), 169 (98% S), 178 (97% S), 181 (80% S), 181 (98% S), 182 (94% S), 182 (90% S), 191 (96% S), 191 (94% S), 195 (96% S), 197 (95% S), 202 (96% S), 202 (95% S), 211 (96% S), 212 (97% S), 212 (99% S), 212 (89% S), 212 (99% S), 222 (99% S), 224 (99% S), 231 (97% S), 233 (96% S), 235 (94% S), 235 (93% S), 250 (96% S), 252 (96% S), 258 (91% S), 260 (96% S), 266 (89% S), 268 (96% S), 274 (94% S), 276 (94% S), 289 (92% S). In a polar crystal these are the transverse frequencies.", "Each element's frequency in cm⁻¹, if one of its atoms moved in every primitive cell, all in step, with the other atoms held, as a root mean square over sites and directions: Bi 84 and S 209. That leaves out the forces between an atom and its own copies, the nearest 4.0 Å away, so an atom that moved alone could be far faster. The root mean square of all the frequencies at Γ, with the three acoustic ones as zero, is 171 cm⁻¹."]}, "run_times": {"this_calculation": ["Our DFT code, PBEsol DFPT Γ-point phonons with their ground state, 2 runs (20 atoms): 8.1 min (216 k-points) and 21 min (48 k-points) on 16 vCPUs (Intel Xeon)."]}}